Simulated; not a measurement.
{"formula": "HfZr3C2Se2", "space_group": "P3m1", "property": "optical response and colour of a metal", "method": {"name": "r²SCAN", "program": "dft", "known_error": "In our tests on 21 metals, its reflectance near 633 nm missed the measured one by 4 percentage points in the median, but by 19 to 28 in copper, TiN and AuAl₂, and in an earlier test by 38 in VN."}, "notes": ["The spectrum is that of independent particles, without local fields or spin–orbit coupling. The free electrons' damping isn't calculated, but taken as 0.1 eV. The transitions between bands are smeared by 0.1 eV, and their lifetimes, which would smooth peaks and dips, are left out.", "A reflectance is a flat surface's at normal incidence, and the colour is that of its mirror reflection in daylight. They and ε are means over polarisations. The film is free-standing and has that mean ε, and the sunlight is AM1.5G. The sphere is far smaller than the wavelength, and a value for a range is a mean over photon energy. The dip is the lowest clear local minimum from 390 to 750 nm, and its place is only rough.", "The lowest plasmon is taken as the first energy at which ε₁ rises through zero with an ε₂ under 2, or under 5 if that zero is sharp. The strongest peak of energy loss can lie far higher. Over 8 eV ε₁ often grazes zero, so the plasmon can be many eV wide, and another zero could have counted. Its energy hasn't been tested against measurement."], "values": {"unscreened_plasma_energy_of_free_electrons_eV": 3.0, "least_unscreened_plasma_energy_over_polarisations_eV": 2.3, "polarisation_of_plasmon_and_onset": "across c", "lowest_plasmon_eV": 20.55, "interband_onset_eV": null, "reflectance_percent": {"450 nm": 35, "550 nm": 42, "633 nm": 50, "650 nm": 52}, "permittivity_at_633_nm": {"ε1": -1.4, "ε2": 12}, "dip_in_reflectance": {"wavelength_nm": 390, "reflectance_percent": 30}, "interband_ε2": {"0.5 eV": 39, "0.75 eV": 33, "1 eV": 33, "1.25 eV": 28, "1.5 eV": 22, "2 eV": 11, "3 eV": 7.8, "5 eV": 11}, "plasmonic_quality_−ε1/ε2_at_633_nm": 0.12, "colour_CIELAB": {"L*": 72, "a*": 4, "b*": 10, "C*": 11}, "sunlight_absorbed_by_an_opaque_piece_percent": 49, "daylight_through_a_10_nm_film_percent": 43, "width_of_hyperbolic_range_eV": 0.0, "absorption_of_a_small_sphere_in_water_um2_per_um3": {"400 to 700 nm": 21, "700 to 1350 nm": 5.6}, "mean_interband_ε2_from_800_to_2500_nm": 31}, "structure": {"cell": {"a": 3.47, "c": 12.533}, "sites": [["Hf", "1a", 0, 0, 0], ["Zr", "1a", 0, 0, 0.3086], ["Zr", "1b", "1/3", "2/3", 0.5003], ["Zr", "1b", "1/3", "2/3", 0.8104], ["C", "1c", "2/3", "1/3", 0.4041], ["C", "1c", "2/3", "1/3", 0.9094], ["Se", "1a", 0, 0, 0.6557], ["Se", "1b", "1/3", "2/3", 0.1521]], "relaxed_in": "r²SCAN", "starting_structure": "a calculated one from the Open Quantum Materials Database"}, "ground_state": {"method": "r²SCAN", "program": "dft", "energy_above_hull_meV_per_atom": 0, "magnetic_order": "none"}, "notes_on_the_results": {"notes": ["The free electrons' plasma energy is 3.00 eV (3.3 across c and 2.3 along c). The plasmon is given for light polarised across c, where the crystal conducts best. That polarisation's ε₁ first rises through zero at 0.75 eV, but with an ε₂ of 39 that is too damped to count as a plasmon. The lowest zero that is sharp, or has little loss, is the plasmon at 20.55 eV.", "Up to 8 eV, the mean ε₂ of the transitions between bands has a local peak of 11 at 5.2 eV. For light polarised across c, the ε₂ of the transitions between bands is already over 1 at 0.3 eV, the lowest energy that is looked at, so no onset is given. A clear window, in which it stays under 1 just above the plasmon, is looked for only where the plasmon lies under 5 eV.", "At 633 nm, by axis, ε is −5.2 + 12i across c and 6.2 + 12i along c. Depending on the polarisation, it reflects 56% across c and 39% along c, a contrast of 17 points.", "Between 0.5 and 5 eV, a small sphere of it in water absorbs with its most prominent peak at 2.72 eV, where its cross-section for each volume is 25 μm² per μm³ and ε is 0.37 + 6.6i for the polarisation that absorbs most. By 5 eV that cross-section has risen further, to 35. The sphere's plasmon needs ε₁ near −3.5 and a small ε₂.", "From 1.05 eV to 2.65 eV, ε₁ is negative for one polarisation and positive for another, and that is the widest of several such stretches. But to count as hyperbolic it has to be larger in size than ε₂ in both, and no such range is 0.05 eV wide. Within that stretch it comes nearest at 1.90 eV, where ε is −6.1 + 12i across c and 6.1 + 12i along c."]}, "run_times": {"this_property": ["r²SCAN single point with independent-particle optics (8 atoms, 588 k-points, 60 empty bands, k·p interpolation between the k-points): 63 min on 4 vCPUs (AMD EPYC)."]}}